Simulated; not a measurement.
{"series": "Water molecules in amorphous InGaZnO₄", "what_changes": "the rate at which its melt was cooled, of whose effect the cells' later ageing undoes a part", "about": "These values are gathered from the members' own records, and the series may have further members that aren't given here. A pair of members is compared in the methods that have both. The methods disagree on it if two put it in opposite orders, each by more than any stated margin, and it's otherwise too close to tell if one is within that margin. Signs are counted likewise. A percentage is null where the mean size is within the margin. Agreement between methods doesn't show that they're right.", "quantities": [{"quantity": "the mean over sites of the formation energy at charge 0, as two hydroxyls, in eV", "methods_and_checks": ["Plane-wave PAW DFT in our DFT code, in periodic amorphous cells of about 72 metal atoms that a learned potential quenched and r²SCAN relaxed. r²SCAN found the structures, and the hybrids are single points there. DD-PBE0 has 1/ε∞ of exact exchange, and HISS is a double range-separated hybrid. Each site is an O that was chosen beside its cell's widest void. \"HSE06, relaxed\" is no single point, but has each structure converged again in HSE06. At each charge DFT relaxed starting structures about the site. Where a first round of those gave a form of the wanted sort, with an even number of electrons, a learned potential proposed more. The lowest form of that sort was taken, which needn't be the lowest in the cell. Where hops were searched, it then settled, step by step, into any lower minimum that it reaches with its charge kept, either over less than 0.2 eV or, if that minimum is no hop away, by a way no higher than its lowest hop. The film wasn't annealed about it. Only the neutral molecule was searched, whole or split into two hydroxyls. For those, each H in turn was also tried on every O within 6 Å of the chosen one, so they needn't be neighbours. The first starts lay within about 3.5 Å of the chosen O, and were followed wherever they relaxed to. No dispersion correction was added, which would lower a molecule's energy in the film. Its turning and rattling are treated as harmonic vibrations, which is crude in a wide void. A formation energy counts from the free molecule at rest. A site that has no such form, as one that traps nothing, has no value. Two sites that lead to one form count once. The methods share their sites, so they can agree on a difference that is only the sites' scatter. At 30 sites of ten such defects in three compositions, r²SCAN's search was repeated with up to twice the starts and other random shakes. Of their 55 forms, 51 kept their energy within 0.05 eV. The other four differed by 0.3 to 0.5 eV (20 to 35% of r²SCAN's mean gap), two each way, so a search can miss a lower form. In cells four times as large, relaxed again in r²SCAN at the lower cutoff and with no new search, 55 formation energies moved by 0.13 eV, and 39 levels by 0.12 (root mean squares; both about 9% of that gap). Those of charged added O, of two holes and of two trapped electrons moved by up to 0.5. At the same structures, 16 r²SCAN levels differed in VASP by 0.04 eV, and 47 formation energies by 0.08 (root mean squares; 3 and 6% of that gap). No energy or level of this defect in an amorphous film was compared with a measurement, so those and their trends with composition are unchecked. In crystals, the enthalpies of making Zn(OH)₂, GaOOH and In(OH)₃ from their metals' oxides and water vapour were compared with measured ones, at 298 K and with r²SCAN's harmonic modes. HSE06's were 20% off (0.14 eV for each H₂O; a root mean square), within our bar of 0.2 eV, DD-PBE0's 19%, HISS's 18% and r²SCAN's 6%. HSE06's changes between metals were off by 97% of the measured changes (0.2 eV), which misses our bar of 50%, mostly as it binds GaOOH's water too weakly. The other hybrids' were about as far off, and r²SCAN's by 25%."], "members": [{"member": "cooled at 3 K/ps", "note": "Over 7 of 8 sites, with a standard error of about 0.11.", "r²SCAN": -1.18, "HSE06": -0.87, "DD-PBE0": -0.93, "HISS": -1.08, "HSE06, relaxed": -0.87}, {"member": "cooled at 10 K/ps", "note": "Over 8 of 8 sites, with a standard error of about 0.11.", "r²SCAN": -1.14, "HSE06": -0.83, "DD-PBE0": -0.87, "HISS": -0.98, "HSE06, relaxed": -0.83}, {"member": "cooled at 270 K/ps", "note": "Over 8 of 8 sites, with a standard error of about 0.10.", "r²SCAN": -1.62, "HSE06": -1.36, "DD-PBE0": -1.41, "HISS": -1.57, "HSE06, relaxed": -1.33}], "agreement": {"margin": 0.16, "all methods": {"on_each_member's_sign": {"agree": 3, "disagree": 0}, "on_each_pair's_order": {"agree": 2, "disagree": 0, "too_close_to_tell": 1}}, "HSE06 against r²SCAN": {"on_each_member's_sign": {"agree": 3, "disagree": 0}, "on_each_pair's_order": {"agree": 2, "disagree": 0, "too_close_to_tell": 1}, "mean_difference": 0.293, "mean_absolute_difference_as_percent_of_the_mean_size": 22.3, "mean_absolute_difference_in_changes_between_members_as_percent_of_their_mean_size": 10.4}, "DD-PBE0 against r²SCAN": {"on_each_member's_sign": {"agree": 3, "disagree": 0}, "on_each_pair's_order": {"agree": 2, "disagree": 0, "too_close_to_tell": 1}, "mean_difference": 0.243, "mean_absolute_difference_as_percent_of_the_mean_size": 18.5, "mean_absolute_difference_in_changes_between_members_as_percent_of_their_mean_size": 12.5}, "HISS against r²SCAN": {"on_each_member's_sign": {"agree": 3, "disagree": 0}, "on_each_pair's_order": {"agree": 2, "disagree": 0, "too_close_to_tell": 1}, "mean_difference": 0.103, "mean_absolute_difference_as_percent_of_the_mean_size": 7.9, "mean_absolute_difference_in_changes_between_members_as_percent_of_their_mean_size": 22.9}, "HSE06, relaxed against r²SCAN": {"on_each_member's_sign": {"agree": 3, "disagree": 0}, "on_each_pair's_order": {"agree": 2, "disagree": 0, "too_close_to_tell": 1}, "mean_difference": 0.303, "mean_absolute_difference_as_percent_of_the_mean_size": 23.1, "mean_absolute_difference_in_changes_between_members_as_percent_of_their_mean_size": 4.2}}}, {"quantity": "the mean over sites of the formation energy at charge 0, as a whole molecule, in eV", "methods_and_checks": ["Plane-wave PAW DFT in our DFT code, in periodic amorphous cells of about 72 metal atoms that a learned potential quenched and r²SCAN relaxed. r²SCAN found the structures, and the hybrids are single points there. DD-PBE0 has 1/ε∞ of exact exchange, and HISS is a double range-separated hybrid. Each site is an O that was chosen beside its cell's widest void. \"HSE06, relaxed\" is no single point, but has each structure converged again in HSE06. At each charge DFT relaxed starting structures about the site. Where a first round of those gave a form of the wanted sort, with an even number of electrons, a learned potential proposed more. The lowest form of that sort was taken, which needn't be the lowest in the cell. Where hops were searched, it then settled, step by step, into any lower minimum that it reaches with its charge kept, either over less than 0.2 eV or, if that minimum is no hop away, by a way no higher than its lowest hop. The film wasn't annealed about it. Only the neutral molecule was searched, whole or split into two hydroxyls. For those, each H in turn was also tried on every O within 6 Å of the chosen one, so they needn't be neighbours. The first starts lay within about 3.5 Å of the chosen O, and were followed wherever they relaxed to. No dispersion correction was added, which would lower a molecule's energy in the film. Its turning and rattling are treated as harmonic vibrations, which is crude in a wide void. A formation energy counts from the free molecule at rest. A site that has no such form, as one that traps nothing, has no value. Two sites that lead to one form count once. The methods share their sites, so they can agree on a difference that is only the sites' scatter. At 30 sites of ten such defects in three compositions, r²SCAN's search was repeated with up to twice the starts and other random shakes. Of their 55 forms, 51 kept their energy within 0.05 eV. The other four differed by 0.3 to 0.5 eV (20 to 35% of r²SCAN's mean gap), two each way, so a search can miss a lower form. In cells four times as large, relaxed again in r²SCAN at the lower cutoff and with no new search, 55 formation energies moved by 0.13 eV, and 39 levels by 0.12 (root mean squares; both about 9% of that gap). Those of charged added O, of two holes and of two trapped electrons moved by up to 0.5. At the same structures, 16 r²SCAN levels differed in VASP by 0.04 eV, and 47 formation energies by 0.08 (root mean squares; 3 and 6% of that gap). No energy or level of this defect in an amorphous film was compared with a measurement, so those and their trends with composition are unchecked. In crystals, the enthalpies of making Zn(OH)₂, GaOOH and In(OH)₃ from their metals' oxides and water vapour were compared with measured ones, at 298 K and with r²SCAN's harmonic modes. HSE06's were 20% off (0.14 eV for each H₂O; a root mean square), within our bar of 0.2 eV, DD-PBE0's 19%, HISS's 18% and r²SCAN's 6%. HSE06's changes between metals were off by 97% of the measured changes (0.2 eV), which misses our bar of 50%, mostly as it binds GaOOH's water too weakly. The other hybrids' were about as far off, and r²SCAN's by 25%."], "members": [{"member": "cooled at 3 K/ps", "note": "Over 7 of 8 sites, with a standard error of about 0.07.", "r²SCAN": -0.57, "HSE06": -0.25, "DD-PBE0": -0.28, "HISS": -0.36, "HSE06, relaxed": -0.25}, {"member": "cooled at 10 K/ps", "note": "Over 8 of 8 sites, with a standard error of about 0.08.", "r²SCAN": -0.81, "HSE06": -0.49, "DD-PBE0": -0.52, "HISS": -0.58, "HSE06, relaxed": -0.49}, {"member": "cooled at 270 K/ps", "note": "Over 8 of 8 sites, with a standard error of about 0.08.", "r²SCAN": -0.97, "HSE06": -0.67, "DD-PBE0": -0.7, "HISS": -0.77, "HSE06, relaxed": -0.64}], "agreement": {"margin": 0.12, "all methods": {"on_each_member's_sign": {"agree": 3, "disagree": 0}, "on_each_pair's_order": {"agree": 3, "disagree": 0}}, "HSE06 against r²SCAN": {"on_each_member's_sign": {"agree": 3, "disagree": 0}, "on_each_pair's_order": {"agree": 3, "disagree": 0}, "mean_difference": 0.313, "mean_absolute_difference_as_percent_of_the_mean_size": 40.0, "mean_absolute_difference_in_changes_between_members_as_percent_of_their_mean_size": 5.0}, "DD-PBE0 against r²SCAN": {"on_each_member's_sign": {"agree": 3, "disagree": 0}, "on_each_pair's_order": {"agree": 3, "disagree": 0}, "mean_difference": 0.283, "mean_absolute_difference_as_percent_of_the_mean_size": 36.2, "mean_absolute_difference_in_changes_between_members_as_percent_of_their_mean_size": 5.0}, "HISS against r²SCAN": {"on_each_member's_sign": {"agree": 3, "disagree": 0}, "on_each_pair's_order": {"agree": 3, "disagree": 0}, "mean_difference": 0.213, "mean_absolute_difference_as_percent_of_the_mean_size": 27.2, "mean_absolute_difference_in_changes_between_members_as_percent_of_their_mean_size": 7.5}, "HSE06, relaxed against r²SCAN": {"on_each_member's_sign": {"agree": 3, "disagree": 0}, "on_each_pair's_order": {"agree": 3, "disagree": 0}, "mean_difference": 0.323, "mean_absolute_difference_as_percent_of_the_mean_size": 41.3, "mean_absolute_difference_in_changes_between_members_as_percent_of_their_mean_size": 2.5}}}, {"quantity": "the mean over sites of the energy of the lowest two hydroxyls over the lowest whole molecule's, in eV", "methods_and_checks": ["Plane-wave PAW DFT in our DFT code, in periodic amorphous cells of about 72 metal atoms that a learned potential quenched and r²SCAN relaxed. r²SCAN found the structures, and the hybrids are single points there. DD-PBE0 has 1/ε∞ of exact exchange, and HISS is a double range-separated hybrid. Each site is an O that was chosen beside its cell's widest void. \"HSE06, relaxed\" is no single point, but has each structure converged again in HSE06. At each charge DFT relaxed starting structures about the site. Where a first round of those gave a form of the wanted sort, with an even number of electrons, a learned potential proposed more. The lowest form of that sort was taken, which needn't be the lowest in the cell. Where hops were searched, it then settled, step by step, into any lower minimum that it reaches with its charge kept, either over less than 0.2 eV or, if that minimum is no hop away, by a way no higher than its lowest hop. The film wasn't annealed about it. Only the neutral molecule was searched, whole or split into two hydroxyls. For those, each H in turn was also tried on every O within 6 Å of the chosen one, so they needn't be neighbours. The first starts lay within about 3.5 Å of the chosen O, and were followed wherever they relaxed to. No dispersion correction was added, which would lower a molecule's energy in the film. Its turning and rattling are treated as harmonic vibrations, which is crude in a wide void. A formation energy counts from the free molecule at rest. A site that has no such form, as one that traps nothing, has no value. Two sites that lead to one form count once. The methods share their sites, so they can agree on a difference that is only the sites' scatter. At 30 sites of ten such defects in three compositions, r²SCAN's search was repeated with up to twice the starts and other random shakes. Of their 55 forms, 51 kept their energy within 0.05 eV. The other four differed by 0.3 to 0.5 eV (20 to 35% of r²SCAN's mean gap), two each way, so a search can miss a lower form. In cells four times as large, relaxed again in r²SCAN at the lower cutoff and with no new search, 55 formation energies moved by 0.13 eV, and 39 levels by 0.12 (root mean squares; both about 9% of that gap). Those of charged added O, of two holes and of two trapped electrons moved by up to 0.5. At the same structures, 16 r²SCAN levels differed in VASP by 0.04 eV, and 47 formation energies by 0.08 (root mean squares; 3 and 6% of that gap). No energy or level of this defect in an amorphous film was compared with a measurement, so those and their trends with composition are unchecked. In crystals, the enthalpies of making Zn(OH)₂, GaOOH and In(OH)₃ from their metals' oxides and water vapour were compared with measured ones, at 298 K and with r²SCAN's harmonic modes. HSE06's were 20% off (0.14 eV for each H₂O; a root mean square), within our bar of 0.2 eV, DD-PBE0's 19%, HISS's 18% and r²SCAN's 6%. HSE06's changes between metals were off by 97% of the measured changes (0.2 eV), which misses our bar of 50%, mostly as it binds GaOOH's water too weakly. The other hybrids' were about as far off, and r²SCAN's by 25%."], "members": [{"member": "cooled at 3 K/ps", "note": "Over 8 of 8 sites, with a standard error of about 0.16.", "r²SCAN": -0.47, "HSE06": -0.47, "DD-PBE0": -0.49, "HISS": -0.55}, {"member": "cooled at 10 K/ps", "note": "Over 8 of 8 sites, with a standard error of about 0.07.", "r²SCAN": -0.33, "HSE06": -0.33, "DD-PBE0": -0.35, "HISS": -0.4, "HSE06, relaxed": -0.33}, {"member": "cooled at 270 K/ps", "note": "Over 8 of 8 sites, with a standard error of about 0.15.", "r²SCAN": -0.65, "HSE06": -0.69, "DD-PBE0": -0.71, "HISS": -0.8, "HSE06, relaxed": -0.7}], "agreement": {"margin": 0.22, "all methods": {"on_each_member's_sign": {"agree": 3, "disagree": 0}, "on_each_pair's_order": {"agree": 1, "disagree": 0, "too_close_to_tell": 2}}, "HSE06 against r²SCAN": {"on_each_member's_sign": {"agree": 3, "disagree": 0}, "on_each_pair's_order": {"agree": 1, "disagree": 0, "too_close_to_tell": 2}, "mean_difference": -0.0133, "mean_absolute_difference_as_percent_of_the_mean_size": 2.8, "mean_absolute_difference_in_changes_between_members_as_percent_of_their_mean_size": null}, "DD-PBE0 against r²SCAN": {"on_each_member's_sign": {"agree": 3, "disagree": 0}, "on_each_pair's_order": {"agree": 1, "disagree": 0, "too_close_to_tell": 2}, "mean_difference": -0.0333, "mean_absolute_difference_as_percent_of_the_mean_size": 6.9, "mean_absolute_difference_in_changes_between_members_as_percent_of_their_mean_size": null}, "HISS against r²SCAN": {"on_each_member's_sign": {"agree": 3, "disagree": 0}, "on_each_pair's_order": {"agree": 1, "disagree": 0, "too_close_to_tell": 2}, "mean_difference": -0.1, "mean_absolute_difference_as_percent_of_the_mean_size": 20.7, "mean_absolute_difference_in_changes_between_members_as_percent_of_their_mean_size": null}, "HSE06, relaxed against r²SCAN": {"on_each_member's_sign": {"agree": 2, "disagree": 0}, "on_each_pair's_order": {"agree": 1, "disagree": 0}, "mean_difference": -0.025, "mean_absolute_difference_as_percent_of_the_mean_size": 5.1, "mean_absolute_difference_in_changes_between_members_as_percent_of_their_mean_size": 15.6}}}]}